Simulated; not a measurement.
{"film": "amorphous Ga–Zn oxide (Ga:Zn = 5:1)", "defect": "one added F", "series": "Added F atoms in amorphous Ga–Zn oxide (Ga:Zn = 5:1), from site to site", "method": "Plane-wave PAW DFT in our DFT code, at the one k-point (¼, ¼, ¼) and at the film's own fixed lattice. r²SCAN found the structures, with the middle of a smooth cutoff at 330 eV in the searches and then at 540 eV. HSE06, DD-PBE0 and HISS are single points at those structures, at 510 eV. DD-PBE0 has 1/ε∞ = 0.309 of exact exchange, by the film's calculated ε∞, and HISS is a double range-separated hybrid. An even number of electrons was relaxed without spin, and then tested for a lower magnetic state in r²SCAN, but not in the hybrids. \"HSE06, relaxed\" is no single point, but has each structure converged again in HSE06. At each charge DFT relaxed starting structures about the site. Where a first round of those gave a form of the wanted sort, with an even number of electrons, a learned potential proposed more. The lowest form of that sort was taken, which needn't be the lowest in the cell. Where hops were searched, it then settled, step by step, into any lower minimum that it reaches with its charge kept, either over less than 0.2 eV or, if that minimum is no hop away, by a way no higher than its lowest hop. The film wasn't annealed about it. Only the ion F⁻ was searched, between the film's atoms or in the place of an O that it pushes out. The first starts lay within about 3.5 Å of the chosen O, and were followed wherever they relaxed to. A formation energy has the Fermi level at the same method's conduction edge, counts F from ½F₂ at rest, and has Kumagai and Oba's correction for a charge's images. The edges are from a 2×2×2 mesh through Γ. Electrons that spread over more than a quarter of the atoms are the band's, and give no value. Atoms' charges and spins, lengths and harmonic wavenumbers are r²SCAN's, the last with all but the defect's own atoms held. A free energy adds the ideal gases, those atoms' modes and an O₂'s spin states, less the chosen O's three modes for each O of the film that those atoms include or replace, and no other change in the film's vibrations or edges. To see whether the glass itself had relaxed, each of r²SCAN's forms was undone and relaxed, which can miss a gain. A form one hop away wasn't, and may include one. It's the end of a hop that was recorded, and others may end lower. In, Ga and Zn count as bonded to O, F or N within 2.65, 2.35 and 2.5 Å, and to Cl within 0.35 more. Two anions are bonded within 2.1 Å, or 2.3 with Cl. A metal's count of O leaves out an added O₂. Its bond to O is broken or made if it passes that length by 0.15 Å on both sides. Coordinates are in Å from the middle of the defect's anions, or from the O that has most of a lone hole, as are a form's distances to the chosen site and to other forms. The film's change leaves out any atom that is added or taken out, with its bonds.", "film's_making": "The film is modelled by 8 cubic, periodic and stoichiometric cells of 174 atoms, with no surface and no hydrogen of their own. A learned potential cooled each from a melt, at 10 K/ps from 1,900 to 700 K, at no pressure. r²SCAN relaxed the cells to zero pressure, though a cube keeps a shear stress of about 1 GPa, and aged them: it put a vacancy (neutral, and +2) or a proton at each O, or a hydride beside each metal atom, relaxed, undid that and relaxed again, and kept any form that was over 0.04 eV lower with no O–O or metal–metal bond. A wider search can still find lower ones. A sputtered or ALD film isn't made so, and its structure may differ.", "known_errors": "At 30 sites of ten such defects in three compositions, r²SCAN's search was repeated with up to twice the starts and other random shakes. Of their 55 forms, 51 kept their energy within 0.05 eV. The other four differed by 0.3 to 0.5 eV (20 to 35% of r²SCAN's mean gap), two each way, so a search can miss a lower form. In cells four times as large, relaxed again in r²SCAN at the lower cutoff and with no new search, 55 formation energies moved by 0.13 eV, and 39 levels by 0.12 (root mean squares; both about 9% of that gap). Those of charged added O, of two holes and of two trapped electrons moved by up to 0.5. At the same structures, 16 r²SCAN levels differed in VASP by 0.04 eV, and 47 formation energies by 0.08 (root mean squares; 3 and 6% of that gap).", "lab_check": "No energy or level of this defect in an amorphous film was compared with a measurement, so those and their trends with composition are unchecked. In crystals, the enthalpies of making ZnF₂ and GaF₃ from their metals' oxides and F₂, with O₂ given off, were compared with measured ones, at 298 K and with r²SCAN's harmonic modes. HSE06's were 2.5% off (0.05 eV for each F; a root mean square), within our bar of 0.2 eV, r²SCAN's and DD-PBE0's 3%, and HISS's 6%. HSE06's gap of amorphous InGaZnO₄ is 21% under measured ones, and DD-PBE0's and HISS's are 8 to 9% over.", "cell": {"atoms": "Ga60 Zn12 O102", "side_Å": 12.83, "film's_density_g/cm³": 5.2}, "site": "cell 3, site 145, an O that was chosen at random, apart from its cell's others", "cell's_gap_eV": {"r²SCAN": 2.12, "HSE06": 3.35, "DD-PBE0": 4.66, "HISS": 4.3, "HSE06, relaxed": 3.4}, "calculated_static_permittivity_in_the_correction": 11.0, "charges": [{"charge": "−1", "starting_structures": "45", "it_is": "a fluoride ion", "its_anions": [{"atom": "F", "its_metals_(and_how_many_O_each_has)": "Ga at 2.08 Å (5 O), Ga at 2.13 Å (5 O)", "Bader_charge_e": -0.81}], "from_the_chosen_site_Å": 5.0, "film's_change": {"furthest_move": "O by 0.46 Å"}, "atoms_within_3.5_Å_xyz": "F 0.00 0.00 0.00; Ga -1.56 0.83 -1.09; Ga -1.50 -1.36 0.64; Zn 1.35 -2.05 -0.56; O -1.91 -1.10 -1.23; O -2.47 0.74 0.61; Zn -1.27 1.30 2.00; O -1.20 -0.66 2.36; O -0.48 0.57 -2.65; O -0.10 -2.68 0.62; O -0.16 2.77 1.00; O 2.68 -0.67 -1.08; Ga 2.91 1.00 -0.41; O 2.56 1.31 1.39; O -1.20 2.70 -1.56; O 0.46 -2.42 -2.40", "its_own_atoms'_wavenumbers_cm⁻¹": [314, 260, 214], "formation_energy_eV": {"r²SCAN": -3.89, "HSE06": -3.92, "DD-PBE0": -4.55, "HISS": -4.56, "HSE06, relaxed": -3.94}, "of_which_the_images'_correction_in_r²SCAN_eV": 0.12, "to_add_for_a_free_energy_eV": {"against": "1 bar of F₂", "100 °C": 0.32, "250 °C": 0.44}}], "note_on_the_runs": "A run of rough relaxations has up to four, with the time of all and the steps of the longest.", "run_times": ["rough r²SCAN relaxations of a search, in our DFT code, 14 runs (174 to 175 atoms): 55 to 1,788 s each on 4 vCPUs (AMD EPYC, Intel Xeon).", "relaxations with a learned potential, and not DFT (175 atoms): 5 s on one shared H100.", "r²SCAN relaxation and single point, in our DFT code, 2 runs (174 to 175 atoms): 207 to 388 s each on 8 vCPUs (AMD EPYC, Intel Xeon).", "single points in HSE06, DD-PBE0, HISS, with the search for lower states, in our DFT code, 2 runs (174 to 175 atoms): 41 to 65 s each on one H100.", "HSE06 relaxation and single point, in our DFT code, 2 runs (174 to 175 atoms): 24 to 25 s each on one H100.", "r²SCAN force constants by finite differences, in our DFT code, 2 runs (174 to 175 atoms): 206 to 356 s each on 8 vCPUs (AMD EPYC, AMD EPYC 9755).", "the molecule F₂ in each method, with its modes, in our DFT code (2 atoms): 155 s on 8 vCPUs (AMD EPYC).", "single points in r²SCAN, HSE06, DD-PBE0, HISS, with the search for lower states, in our DFT code (174 atoms): 124 s on one H100.", "single points in HSE06, with the search for lower states, in our DFT code (174 atoms): 39 s on one H100."]}